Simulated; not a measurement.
{"formula": "K2CeTe3O12", "space_group": "R-3m", "property": "spin–orbit splittings at the band edges", "method": {"name": "r²SCAN with spin–orbit coupling", "program": "dft", "known_error": "In our tests on 11 semiconductors with no atom heavier than tellurium, r²SCAN's split-off energies were typically 5% under the measured ones (in Carrier and Wei, arXiv:cond-mat/0403409), while its gaps are usually too narrow, and its spin splittings have had only one test against measurement (Sakano et al., arXiv:1205.3005)."}, "notes": ["The bands, and so the gap, were made self-consistent with spin–orbit coupling, with no atom moved.", "The crystal has an inversion, which with time reversal keeps every level twofold, so no band's spins are split.", "Coordinates of k are in the reciprocal axes of the conventional cell.", "The remaining notes are on the crystal's structure and ground state.", "The gap in r²SCAN is typically 20 to 30% too narrow, by our tests."], "caution": "The crystal's structure or ground state is in some doubt; see the notes after the results.", "values": {"r²SCAN_gap_without_the_coupling_eV": 2.17, "r²SCAN_gap_with_the_coupling_eV": 2.15, "valence_top_at": "zone-boundary point k = (0, 0.5, 1)", "conduction_bottom_at": "zone-boundary point k = (0, 0, 1.5)", "valence_spin_splitting_meV": 0, "valence_spin_splitting_coefficient_α_eV_Å": 0, "conduction_spin_splitting_meV": 0, "conduction_spin_splitting_coefficient_α_eV_Å": 0}, "structure": {"cell": {"a": 7.256, "c": 19.192}, "sites": [["K", "6c", 0, 0, 0.3964], ["Ce", "3a", 0, 0, 0], ["Te", "9d", 0.5, 0, 0.5], ["O", "18h", 0.1329, 0.8671, 0.1834], ["O", "18h", 0.1395, 0.8605, 0.9294]], "relaxed_in": "r²SCAN", "starting_structure": "a calculated one from the Alexandria database"}, "ground_state": {"method": "r²SCAN", "program": "dft", "energy_above_hull_meV_per_atom": 41, "magnetic_order": "none"}, "notes_on_the_results": {"notes": ["Without the coupling, neither edge is a threefold level that lies clear of the other bands, so no split-off energy is given.", "The remaining notes are on the crystal's structure and ground state.", "The crystal lies 41 meV per atom above another structure of this formula, one built by analogy with a form of K₂ThTe₃O₁₂, in space group Pnma."]}, "run_times": {"this_property": ["r²SCAN+SOC single point with band energies (18 atoms, 50 k-points, with a search for the band edges over many further k-points): 34 s on 16 vCPUs (Intel Xeon)."]}}